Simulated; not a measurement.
{"material": "amorphous Si₅₅Al₄₅ oxynitride with 40% N", "family": "silicate glasses and oxynitrides", "design": {"base": "Si", "second": "Al", "second_percent": 45, "third": null, "third_percent": 0, "fourth": null, "fourth_percent": 0, "nitrogen": 40}, "nominal_atomic_percent": {"Al": 18.15, "N": 23.87, "O": 35.8, "Si": 22.18}, "method": "One cell of this glass, which learned potentials quenched from the melt and DFT then relaxed. One cell's values scatter about the glass's. Springs kept the hot anions from pairing. So fast a quench leaves more disorder than a real glass has, and the composition may really crystallise or unmix. VASP then calculated the cells in r²SCAN+rVV10 at one k-point, without spin. A cell counts as relaxed if no force is over 0.15 eV/Å. A learned potential proposes how the ions follow a strain or a field, and directions in which it slides are pinned. That can leave one cell's modulus a fifth too high. The moduli are Voigt's averages, an upper bound. Neighbours are counted within 1.32 times the cation's usual distance to its three nearest anions, and their means are over the cations. The mean bond length averages each kind of bond's median. The formation energy is from the elements' crystals and molecules, whose runs had their own cutoff and k-meshes, with no correction. The electrons' responses are plain r²SCAN's. The spectrum is of independent electrons on a finer mesh, with the empty bands raised by HSE06's shift. Tauc's line is fitted where α is 30,000 to 200,000 per cm, and no gap is given where it ends well below the cells' lowest transitions. The index is at 633 nm, from ε∞ in a finite field, with that spectrum's dispersion.", "check_against_measurements": {"summary": "Against measurements on dense films and bulk glasses of oxides and oxynitrides, this method's mean error, and its root-mean-square error in a change, were: density 1% low and 5% (45 cases); Young's modulus 18% low and 21% (29 cases); index 1% high and 3% (34 cases); dielectric constant κ 3% low and 37% (76 cases); Tauc gap 13% low and 23% (31 cases, and 1 with no value). Over amorphous materials of all sorts, they were 1% high and 2% for 50 bond lengths, and 1% high and 13% for 53 coordination numbers. No formation energy or thermal conductivity was compared.", "properties": {"density": {"bar": "met", "least_change_taken_as_resolved": "12%"}, "Young's modulus": {"bar": "missed, with an error in a change of 21% (23% among films), against a bar of 11% and 64% for predicting no change", "least_change_taken_as_resolved": "26%"}, "refractive index": {"bar": "missed, with an error in a change of 4.1% among films, against a bar of 3.5% and 19% for predicting no change", "least_change_taken_as_resolved": "7%"}, "dielectric constant κ": {"bar": "missed, with an error in a change of 37% (45% among films), against a bar of 15% and 90% for predicting no change", "least_change_taken_as_resolved": "57%"}, "Tauc gap": {"bar": "missed, with an error in a change of 23%, against a bar of 9% and 39% for predicting no change", "least_change_taken_as_resolved": "26%"}, "mean bond length": {"bar": "missed, with an error in a change of 2.7% among films, against a bar of 2% and 22% for predicting no change", "least_change_taken_as_resolved": "4%"}, "mean coordination number": {"bar": "missed, with an error in a change of 13% (15% among films), against a bar of 10% and 69% for predicting no change", "least_change_taken_as_resolved": "17%"}}}, "atoms_in_the_cell": {"Al": 18, "N": 24, "O": 37, "Si": 23}, "density_g_per_cm3": 2.826, "youngs_modulus_gpa": 148.029, "mean_coordination": 4.146, "mean_bond_length_angstrom": 1.756, "formation_energy_ev_per_atom": -2.256, "static_dielectric_constant": 7.512, "refractive_index": 1.753, "tauc_gap_ev": 5.531, "bulk_modulus_gpa": 82.957, "shear_modulus_gpa": 61.546, "electronic_dielectric_constant": 3.012, "hse06_gap_between_levels_at_gamma_ev": 4.077, "failures": [], "structure_from_the_learned_potential": {"cubic_cell_side_angstrom": 10.645, "positions_angstrom": {"Al": [[0.145, 4.413, 6.417], [8.72, 5.64, 5.038], [6.141, 4.343, 3.527], [5.751, 8.462, 10.38], [4.416, 2.176, 2.823], [4.368, 0.227, 9.058], [4.003, 3.393, 10.036], [0.867, 3.984, 4.063], [6.255, 9.874, 1.966], [4.65, 5.462, 7.403], [3.772, 8.195, 8.07], [0.615, 8.072, 8.035], [6.464, 5.243, 0.427], [2.121, 2.706, 1.43], [7.496, 2.403, 1.54], [4.365, 7.966, 5.134], [4.276, 0.48, 5.65], [7.666, 1.253, 6.871]], "N": [[10.575, 5.372, 4.745], [2.556, 9.137, 2.138], [8.372, 5.106, 9.142], [7.026, 1.623, 10.576], [4.289, 4.266, 3.713], [9.09, 1.522, 1.892], [6.391, 2.507, 3.059], [1.146, 0.632, 8.617], [5.091, 8.597, 1.446], [3.242, 0.284, 10.551], [7.565, 10.475, 3.378], [10.14, 3.283, 10.4], [7.238, 2.742, 7.917], [1.369, 5.387, 10.345], [9.989, 9.369, 7.784], [7.546, 10.551, 8.265], [6.107, 0.509, 5.439], [4.241, 7.055, 6.745], [2.201, 2.817, 10.008], [3.89, 3.425, 1.296], [9.436, 0.554, 9.95], [3.474, 6.269, 1.221], [5.011, 9.239, 8.926], [6.447, 6.787, 10.156]], "O": [[7.85, 7.714, 7.95], [2.137, 4.076, 5.307], [7.154, 9.688, 0.33], [8.108, 9.589, 5.963], [8.069, 2.042, 5.265], [2.14, 9.041, 7.617], [2.777, 1.305, 2.374], [4.831, 1.989, 9.107], [4.483, 3.976, 6.509], [0.868, 8.077, 4.13], [0.684, 4.044, 8.0], [5.762, 5.237, 2.011], [0.637, 6.954, 6.679], [7.842, 4.114, 0.997], [3.912, 2.011, 4.75], [10.006, 0.514, 4.369], [9.581, 5.889, 0.692], [3.798, 5.028, 9.172], [6.543, 5.452, 7.627], [0.885, 1.22, 0.722], [3.86, 7.203, 3.614], [3.554, 0.6, 7.376], [9.636, 1.242, 7.087], [0.109, 7.608, 9.627], [10.306, 9.676, 2.346], [1.115, 3.602, 2.458], [8.919, 4.63, 6.586], [7.264, 5.116, 4.446], [4.924, 0.432, 2.191], [5.835, 3.944, 10.028], [3.68, 9.586, 5.285], [0.049, 2.871, 5.324], [2.937, 7.45, 9.446], [1.291, 0.556, 5.983], [0.71, 7.39, 1.597], [9.115, 7.34, 5.151], [6.052, 8.404, 4.589]], "Si": [[6.988, 1.435, 4.257], [0.943, 8.643, 2.591], [2.939, 6.068, 10.203], [7.755, 0.211, 9.939], [3.765, 7.804, 2.124], [7.322, 6.47, 8.799], [1.895, 1.121, 10.035], [9.059, 4.564, 10.606], [4.088, 4.926, 2.119], [10.521, 1.306, 5.652], [6.363, 2.545, 9.351], [0.941, 3.912, 9.574], [9.318, 0.179, 2.949], [0.078, 7.069, 5.143], [0.297, 6.649, 0.231], [10.141, 0.255, 8.432], [2.029, 10.632, 7.295], [9.98, 1.688, 0.455], [3.67, 3.644, 5.171], [3.377, 10.565, 1.598], [7.811, 4.293, 7.726], [6.912, 9.667, 4.898], [8.332, 9.196, 7.529]]}}, "structure_relaxed_by_dft": {"cubic_cell_side_angstrom": 10.657, "positions_angstrom": {"Al": [[0.174, 4.439, 6.417], [8.731, 5.651, 5.06], [6.147, 4.354, 3.543], [5.749, 8.474, 10.391], [4.411, 2.185, 2.829], [4.383, 0.229, 9.072], [4.008, 3.398, 10.05], [0.858, 3.984, 4.064], [6.263, 9.889, 1.965], [4.658, 5.473, 7.419], [3.772, 8.206, 8.092], [0.604, 8.077, 8.028], [6.478, 5.254, 0.436], [2.12, 2.697, 1.426], [7.503, 2.405, 1.536], [4.361, 7.975, 5.154], [4.276, 0.483, 5.663], [7.687, 1.261, 6.885]], "N": [[10.581, 5.378, 4.734], [2.561, 9.153, 2.152], [8.386, 5.115, 9.151], [7.04, 1.626, 10.581], [4.289, 4.264, 3.719], [9.1, 1.521, 1.891], [6.394, 2.517, 3.062], [1.154, 0.622, 8.627], [5.092, 8.615, 1.448], [3.253, 0.291, 10.569], [7.57, 10.486, 3.38], [10.159, 3.284, 10.41], [7.246, 2.754, 7.927], [1.376, 5.393, 10.361], [10.003, 9.381, 7.777], [7.561, 10.563, 8.266], [6.11, 0.506, 5.436], [4.231, 7.066, 6.763], [2.206, 2.818, 10.018], [3.89, 3.424, 1.297], [9.452, 0.548, 9.963], [3.48, 6.274, 1.232], [5.026, 9.252, 8.923], [6.457, 6.799, 10.171]], "O": [[7.864, 7.718, 7.946], [2.131, 4.088, 5.319], [7.154, 9.707, 0.331], [8.112, 9.601, 5.962], [8.065, 2.057, 5.277], [2.136, 9.043, 7.636], [2.781, 1.308, 2.385], [4.838, 1.995, 9.117], [4.484, 3.989, 6.52], [0.867, 8.074, 4.117], [0.696, 4.049, 8.004], [5.769, 5.234, 2.02], [0.635, 6.947, 6.678], [7.853, 4.113, 0.99], [3.917, 2.015, 4.766], [10.01, 0.52, 4.376], [9.592, 5.893, 0.688], [3.8, 5.032, 9.185], [6.548, 5.459, 7.641], [0.893, 1.222, 0.721], [3.86, 7.213, 3.63], [3.563, 0.597, 7.388], [9.647, 1.244, 7.094], [0.103, 7.6, 9.616], [10.318, 9.691, 2.354], [1.123, 3.598, 2.46], [8.946, 4.644, 6.601], [7.275, 5.11, 4.473], [4.932, 0.438, 2.201], [5.839, 3.95, 10.059], [3.674, 9.595, 5.314], [0.046, 2.88, 5.329], [2.955, 7.466, 9.481], [1.292, 0.566, 5.995], [0.718, 7.416, 1.574], [9.127, 7.353, 5.158], [6.048, 8.411, 4.611]], "Si": [[6.992, 1.442, 4.262], [0.947, 8.659, 2.585], [2.946, 6.076, 10.226], [7.767, 0.208, 9.944], [3.772, 7.813, 2.135], [7.337, 6.484, 8.814], [1.903, 1.12, 10.042], [9.074, 4.564, 10.613], [4.091, 4.925, 2.123], [10.532, 1.314, 5.658], [6.373, 2.559, 9.364], [0.951, 3.918, 9.582], [9.326, 0.182, 2.953], [0.079, 7.069, 5.132], [0.295, 6.655, 0.223], [10.157, 0.25, 8.441], [2.036, 10.637, 7.3], [9.996, 1.686, 0.453], [3.667, 3.652, 5.181], [3.384, 10.577, 1.605], [7.829, 4.303, 7.732], [6.914, 9.679, 4.902], [8.345, 9.204, 7.527]]}}, "run_times": ["melt and quench on the learned potential PET-MAD-S 1.6 (with VASP's single points, to correct its pressure), 6 runs (99 to 104 atoms): 6,398 to 10,932 s each on 4 vCPUs (AMD EPYC).", "r²SCAN+rVV10 relaxation in VASP, 6 runs (99 to 104 atoms): 194 to 538 s each on 16 vCPUs (AMD EPYC, Intel Xeon).", "r²SCAN response to a field in VASP, 4 runs (99 to 104 atoms): 424 to 790 s each on 16 vCPUs (Intel Xeon).", "r²SCAN+rVV10 force constants in VASP, 4 runs (99 to 104 atoms): 339 to 2,121 s each on 16 vCPUs (AMD EPYC, Intel Xeon).", "r²SCAN+rVV10 elastic constants in VASP, 6 runs (99 to 104 atoms): 579 to 1,187 s each on 16 vCPUs (AMD EPYC, Intel Xeon).", "HSE06 levels in VASP, 4 runs (99 to 104 atoms): 89 to 169 s each on 16 vCPUs (AMD EPYC, Intel Xeon).", "r²SCAN optical spectrum in VASP, 4 runs (99 to 104 atoms): 203 to 734 s each on 16 vCPUs (AMD EPYC, Intel Xeon)."]}